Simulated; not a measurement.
{"formula": "V4O5F7", "space_group": "P1", "property": "band gap", "method": {"name": "HSE06, without phonons or spin–orbit coupling", "program": "dft", "known_error": "In our tests on seven magnetic oxides of Ti or V, HSE06's gap was 0.9 to 2.2 eV wider than the measured one."}, "notes": ["The least direct gap is taken within one spin.", "HSE06 can hold up moments and open a false gap in a compound that is really a metal, as many with one d electron or a mixed valence are.", "Coordinates of k are in the reciprocal axes of the conventional cell.", "The remaining notes are on the crystal's structure and ground state.", "r²SCAN+U can choose the wrong magnetic order, or give one to a crystal that really has none.", "A U can give moments to a compound with one d electron that really has none, as it does the metal SrVO₃, and VO₂, whose ions really pair."], "caution": "The crystal's structure or ground state is in some doubt; see the notes after the results.", "values": {"band_gap_eV": 2.47, "gap_type": "indirect", "valence_top_at": "zone-boundary point k = (0, 0.5, 0.5)", "conduction_bottom_at": "zone-boundary point k = (0.5, 0.5, 0)", "least_direct_gap_eV": 2.59, "least_direct_gap_at": "zone-boundary point k = (0.5, 0.5, 0)", "sizes_of_the_largest_moments_within_atomic_spheres_μB": {"V": 0.77, "O": 0.13}}, "structure": {"cell": {"a": 5.134, "b": 5.245, "c": 8.846, "alpha": 74.25, "beta": 89.66, "gamma": 60.5}, "sites": [["V", "1a", 0, 0, 0], ["V", "1a", 0.2282, 0.5279, 0.7519], ["V", "1a", 0.4728, 0.9776, 0.4967], ["V", "1a", 0.7546, 0.4784, 0.2655], ["O", "1a", 0.114, 0.2544, 0.3448], ["O", "1a", 0.1276, 0.2231, 0.9213], ["O", "1a", 0.1779, 0.7164, 0.8826], ["O", "1a", 0.3084, 0.7283, 0.6], ["O", "1a", 0.6545, 0.7648, 0.382], ["F", "1a", 0.2604, 0.2341, 0.6365], ["F", "1a", 0.3022, 0.728, 0.1813], ["F", "1a", 0.6243, 0.2568, 0.4342], ["F", "1a", 0.634, 0.218, 0.8379], ["F", "1a", 0.7499, 0.2347, 0.1354], ["F", "1a", 0.7907, 0.7448, 0.0862], ["F", "1a", 0.8054, 0.7314, 0.6788]], "relaxed_in": "r²SCAN+U (U = 1 eV on V)", "starting_structure": "a calculated one from the Materials Project"}, "ground_state": {"method": "r²SCAN+U", "program": "dft", "energy_above_hull_meV_per_atom": 3, "band_gap_eV": 0.95, "magnetic_order": "ferromagnetic", "kind_of_order_is_decided_in_this_method": false}, "notes_on_the_results": {"notes": ["Both edges belong to the majority spin.", "The remaining notes are on the crystal's structure and ground state.", "The magnetic order is undecided, since the lowest states are too close to rank with confidence.", "The gap depends on the order: in r²SCAN+U and on the same k-points, another state, with opposed spins and no net moment, has a gap that is 0.10 eV wider."]}, "run_times": {"this_property": ["HSE06 single point with band energies (16 atoms, 32 k-points, bands at 1 k-point, spin-polarised): 51 s on 16 vCPUs (AMD EPYC)."]}}